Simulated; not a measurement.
{"formula": "Ta2NiRh5", "space_group": "Pbam", "property": "relaxed structure and formation energy", "method": {"name": "r²SCAN", "program": "dft", "known_error": "On magnetic metals in our tests, it missed measured formation enthalpies by 0.08 eV per atom and volumes by 2% on average. Its competing phases and elements may have used any of our builds. Put on one zero, their energies agreed within 0.13 meV per atom in nine of ten, but about one magnetic run in fifty ended in another state."}, "notes": ["A learned potential took the relaxation's first steps, and DFT finished it. No distortion of lower symmetry was looked for, except any that an order of spins or orbitals brings, so the crystal may be unstable against one.", "The values with spin–orbit coupling rest on a further run, with no atom moved and the spins started along c. All the others leave it out.", "The hull is built from a list of measured and predicted phases of these elements, in the same method. Most of those were relaxed by a learned potential and then loosely by DFT, which in a few left the potential's cell as it was.", "In our tests the cohesive energies of 22 transition metals missed by 0.4 eV per atom on average, and a compound carries its elements' errors in proportion.", "The states at the Fermi level are averaged over about 0.1 eV.", "A label such as Rh1 counts that element's sites, in the structure's order.", "The formation energy is relative to bcc Ta, ferromagnetic fcc Ni and fcc Rh.", "Our list of phases has no other structure of this formula, so none was compared."], "caution": "Some of these results are doubtful; see the notes after them.", "values": {"formation_energy_eV_per_atom": -0.596, "energy_above_hull_meV_per_atom": 6, "cohesive_energy_eV_per_atom": 6.57, "band_gap_eV": 0.0, "states_at_fermi_level_per_eV_per_atom": 0.64, "unenhanced_sommerfeld_coefficient_mJ_per_K2_per_mol_of_atoms": 1.5, "density_g_per_cm3": 13.8, "volume_Å3_per_atom": 14.07, "magnetic_order": "ferromagnetic", "kind_of_order_is_decided_in_this_method": false, "net_moment_μB_per_formula_unit": 0.31, "formation_energy_with_spin_orbit_eV_per_atom": -0.597, "band_gap_with_spin_orbit_eV": 0.0, "states_at_fermi_level_with_spin_orbit_per_eV_per_atom": 0.65, "dimensions_of_bonding": 3, "is_polar": false, "nearest_neighbours_Å": {"Ta–Rh": 2.65, "Ni–Rh": 2.66}, "neighbours": {"Ta": "10 Rh at 2.65 to 2.75 Å and 2 Ni at 2.72 Å [cuboctahedron]", "Ni": "8 Rh (4 at 2.66, 2 at 2.68 and 2 at 2.71 Å) and 4 Ta at 2.72 Å [cuboctahedron]", "Rh1": "4 Ta at 2.70 Å, 2 Ni at 2.71 Å and 6 Rh (2 at 2.72 and 4 at 2.73 Å) [cuboctahedron]", "Rh2": "4 Ta (1 at 2.65, 1 at 2.66 and 2 at 2.75 Å), 2 Ni at 2.66 Å and 6 Rh (2 at 2.72, 2 at 2.73 and 2 at 2.74 Å) [cuboctahedron]", "Rh3": "1 Ni at 2.68 Å, 4 Ta (2 at 2.69 and 2 at 2.75 Å) and 7 Rh (2 at 2.71, 3 at 2.72 and 2 at 2.74 Å) [cuboctahedron]"}, "shortest_distances_of_other_pairs_Å": {"Ta–Ta": 3.77, "Ni–Ni": 3.85}, "lowest_mixture_of_other_formulas": [{"formula": "TaRh3", "space_group": "Pm-3m", "share_of_atoms": 0.5, "formation_energy_eV_per_atom": -0.649, "structure_is_from": "the Materials Project"}, {"formula": "TaNiRh2", "space_group": "P4/mmm", "share_of_atoms": 0.5, "formation_energy_eV_per_atom": -0.555, "structure_is_from": "Alexandria"}], "energy_above_that_mixture_meV_per_atom": 6}, "structure": {"cell": {"a": 5.411, "b": 10.797, "c": 3.853}, "sites": [["Ta", "4g", 0.2454, 0.3758, 0], ["Ni", "2b", 0, 0, 0.5], ["Rh", "2d", 0, 0.5, 0.5], ["Rh", "4g", 0.2371, 0.1214, 0], ["Rh", "4h", 0.0127, 0.7515, 0.5]], "relaxed_in": "r²SCAN", "before_relaxation": {"source": "a calculated one from the Alexandria database", "space_group": "Pbam", "cell": {"a": 5.466, "b": 10.901, "c": 3.896}, "sites": [["Ta", "4g", 0.2452, 0.3755, 0], ["Ni", "2b", 0, 0, 0.5], ["Rh", "2d", 0, 0.5, 0.5], ["Rh", "4g", 0.2372, 0.1212, 0], ["Rh", "4h", 0.0121, 0.7515, 0.5]]}}, "notes_on_the_results": {"notes": ["The relaxed crystal is itself among the listed phases, one from Alexandria.", "The magnetic order is undecided, since the lowest states are too close to rank with confidence. DFT often gives a metal weak moments that the real one lacks, so this one's may not be real."]}, "run_times": {"relaxation_and_ground_state": ["The learned potential PET-OMat, first guess at the structure, which DFT may not use (16 atoms): 10 s on 4 vCPUs (AMD EPYC).", "r²SCAN single point, 5 runs (16 atoms): from 14 s (140 k-points, light settings) to 27 s (48 k-points, spin-polarised) on 4 vCPUs, summing to 98 s.", "r²SCAN single point, 17 runs: from 8 s (16 atoms, 140 k-points, spin-polarised, light settings) to 2.5 min (32 atoms, 80 k-points, spin-polarised, light settings) on 16 vCPUs, summing to 12 min.", "r²SCAN relaxation, 2 runs (16 atoms): 17 s (180 k-points, 5 steps) and 22 s (440 k-points, 3 steps) on 16 vCPUs.", "r²SCAN single point with band energies (16 atoms, 440 k-points, bands at 195 k-points, spin-polarised): 53 s on 16 vCPUs (AMD EPYC).", "r²SCAN single point with density of states (16 atoms, 108 k-points, 864-point k-mesh for the density of states, spin-polarised): 28 s on 16 vCPUs (AMD EPYC).", "r²SCAN+SOC single point with density of states (16 atoms, 108 k-points, 864-point k-mesh for the density of states): 2.1 min on 16 vCPUs (AMD EPYC).", "Together these used 4.6 vCPU-hours."]}}